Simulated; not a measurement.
{"formula": "Li2Ca4Si4O13", "space_group": "P-1", "property": "effective masses", "method": {"name": "r²SCAN without spin–orbit coupling or phonons, as the bare bands' conductivity masses, averaged over each edge's carriers at 300 K", "program": "The DFT code and BoltzTraP2 26.3.1", "known_error": "We have no test on bands as narrow as its holes', whose masses depend strongly on the functional, and whose real carriers often hop as small polarons, while in our tests the electrons' masses of 12 semiconductors were 8% off HSE06's."}, "notes": ["A carrier's mass is the harmonic mean over directions.", "The distance to the next band is the least at one k-point, among the states within 0.1 eV of the edge.", "A density-of-states mass gives the effective density of states at 300 K, and can lie under the conductivity mass where a band isn't parabolic.", "Values are capped at 50 mₑ. A heavier mass is only rough, and the interpolation's noise can make it far too light.", "Coordinates of k are in the reciprocal axes of the conventional cell.", "The remaining notes are on the crystal's structure and ground state.", "The gap in r²SCAN is typically 20 to 30% too narrow, by our tests."], "structure": {"cell": {"a": 7.168, "b": 8.214, "c": 10.451, "alpha": 70.82, "beta": 90.08, "gamma": 77.8}, "sites": [["Li", "2i", 0.1907, 0.076, 0.3886], ["Li", "2i", 0.2556, 0.0927, 0.9079], ["Ca", "2i", 0.0756, 0.7103, 0.9064], ["Ca", "2i", 0.0869, 0.6892, 0.5036], ["Ca", "2i", 0.43, 0.2918, 0.1083], ["Ca", "2i", 0.4313, 0.2964, 0.4962], ["Si", "2i", 0.0764, 0.5822, 0.2223], ["Si", "2i", 0.2613, 0.9259, 0.679], ["Si", "2i", 0.2833, 0.8839, 0.1953], ["Si", "2i", 0.3615, 0.4061, 0.7802], ["O", "2i", 0.0912, 0.8224, 0.6653], ["O", "2i", 0.1365, 0.4892, 0.3813], ["O", "2i", 0.1346, 0.4644, 0.1264], ["O", "2i", 0.1454, 0.7691, 0.1519], ["O", "2i", 0.1565, 0.3431, 0.7995], ["O", "2i", 0.2069, 0.1232, 0.5657], ["O", "2i", 0.227, 0.0884, 0.0989], ["O", "2i", 0.2674, 0.912, 0.8399], ["O", "2i", 0.2797, 0.8539, 0.3558], ["O", "2i", 0.3787, 0.5085, 0.8848], ["O", "2i", 0.3832, 0.4969, 0.622], ["O", "2i", 0.4793, 0.8306, 0.6603], ["O", "2i", 0.4984, 0.7964, 0.1583]], "relaxed_in": "r²SCAN", "starting_structure": "a calculated one from the Materials Project"}, "values": {"electron_mass_mₑ": 0.52, "electron_masses_by_direction_mₑ": {"at 6° from a": 0.49, "at 11° from b": 0.53, "at 8° from the normal to the ab plane": 0.54}, "electron_density_of_states_mass_mₑ": 0.51, "effective_density_of_conduction_states_at_300_K_per_cm3": 9.1e+18, "conduction_bottom_at": "Γ", "distance_to_the_next_conduction_band_eV": 1.12, "hole_mass_mₑ": 41, "hole_masses_by_direction_mₑ": {"along a": 16, "at 11° from [01−1]": "over 50", "at 11° from [011]": "over 50"}, "hole_density_of_states_mass_mₑ": 18, "effective_density_of_valence_states_at_300_K_per_cm3": 1.9e+21, "valence_top_at": "zone-boundary point k = (0, 0.5, 0)", "distance_to_the_next_valence_band_eV": 0.0}, "ground_state": {"method": "r²SCAN", "program": "dft", "energy_above_hull_meV_per_atom": 4, "magnetic_order": "none"}, "notes_on_the_results": {"notes": ["Holes, whose edge lies at the zone-boundary point k = (0, 0.5, 0): 16.2 mₑ along a, 120 at 11° from [01−1] and 320 at 11° from [011], with a harmonic mean of 40.8. Their density-of-states mass, with all bands and valleys, is 17.7 mₑ. At the edge's own wavevector, the next band lies 0.17 eV lower. Among the states within 0.1 eV of the edge, that vertical distance falls to zero."]}, "run_times": {"this_property": ["r²SCAN single point with band energies, 6 runs (46 atoms, 24 k-points): from 13 s (bands at 1 k-point) to 74 s (bands at 320 k-points) on 16 vCPUs (AMD EPYC), summing to 4.6 min.", "BoltzTraP2, band interpolation and Boltzmann transport (46 atoms, 6 bands, 499 irreducible k-points): 6 s on 4 vCPUs (AMD EPYC).", "Together these used 74 vCPU-minutes."]}}